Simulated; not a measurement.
{"material": "amorphous SiO₂/largely crystalline HfO₂ with an oxide layer of 75% Lu and 25% Be", "family": "dipole layers between amorphous silica and largely crystalline hafnia", "design": {"dopant": "Lu", "codopant": "Be", "share": 25}, "added_cations_1e14_per_cm2": {"Be": 1.81, "Lu": 5.44}, "method": "Learned potentials made this structure. NEP89 quenched the two films, and PET-MAD relaxed them, and then, with every mass set to 25 u, melted the middle of the stack at 5000 K, held it at 3200 K for 4.5 ps, cooled it to 1400 K in 9 ps and then to 100 K, and relaxed it. r²SCAN at 500 eV (PAW, Γ point, dipole correction) then relaxed it for up to 12 steps, towards 0.12 eV/Å. Atoms tagged 0 stayed where the potentials put them, and those tagged 2 moved as one body. The undoped stacks' and crystalline oxides' values were calculated beforehand in the DFT code, with the same PAW files. A threshold shift is the vacuum step of a blank, which is the same stack with a layer of HfO₂, less this stack's.", "check_against_measurements": "This method missed its check: for six elements, differences between mean shifts were 0.32 V off, where 0.25 was allowed and predicting no change gives 0.44. That supports a large change's direction, and not its size. The other quantities are unchecked. No measured shift was compared for Be. No measured shift was compared for Lu.", "limits": "There is no silicon channel, gate metal or fixed charge, and the layer was put at the interface by hand. The potentials have no explicit long-range electrostatics. PET-MAD's energies favour large dipoles more than r²SCAN's do, so it probably exaggerates differences between layers. The slab's free faces can set its gap. The melt's height is fixed by an assumed volume for each oxide, which the added thickness mostly repeats.", "note": "This is one small glass. Its step scatters from glass to glass by 0.6 to 1.2 V, depending on the layer, so only the mean of many is a prediction. A state's shares are as the DFT code divides it among the atoms, and another division would give other shares.", "zero_of_the_shifts": "The blank only adds HfO₂ to HfO₂, which should shift nothing, yet its vacuum step lies 0.26 ± 0.05 V from that of the stack with no layer, for an unknown cause. So the zero of these shifts is unsure by about that much, and those from the blank were mostly more negative than the measured ones. This layer's mean shift is negative from the blank and positive from the stack with no layer, so the calculation doesn't show which way it moves a threshold.", "threshold_shift_of_all_cells_V": {"mean": -0.246, "standard_error": 0.077, "cells": 128, "mean_from_the_stack_with_no_layer": 0.019}, "r2SCAN": {"vacuum_step_hafnia_less_silica_eV": -1.531, "slab_gap_eV": 4.464, "highest_filled_state_shares": {"Si": 0.0, "O": 0.94, "Hf": 0.05, "Lu": 0.01, "Be": 0.0}, "lowest_empty_state_shares": {"Si": 0.0, "O": 0.39, "Hf": 0.6, "Lu": 0.0, "Be": 0.0}, "threshold_shift_V": -0.31, "largest_force_left_eV_per_angstrom": 0.073, "dopants": {"Be": {"effective_coordination_number": 2.96, "oxygen_bond_angstrom": 1.517, "share_of_its_oxygens_on_Si": 0.8, "share_of_its_oxygens_on_Hf": 0.0}, "Lu": {"effective_coordination_number": 5.42, "oxygen_bond_angstrom": 2.214, "share_of_its_oxygens_on_Si": 0.56, "share_of_its_oxygens_on_Hf": 0.52}}, "Si_O_Si_bridges": 39, "oxygens_on_one_Si": 18, "O_O_bonds": 0}, "structure_from_the_learned_potentials": {"cell_angstrom": [10.5, 10.5, 29.0], "elements": "Si O O O O Si Si O O O Si O Si O O Si Si O Si Si O O O O O O O Si O O Si O O O O O O O Si O Si Si O O Si O Si O O O O Si O O O O Si O O O Si O O Si O O Si O O Si Si Si O O O O Hf O O Hf Hf O O O O O Hf O O O O O Hf O O O Hf O O O O O O Hf O O Hf Hf Hf O O O O O Hf O O Hf Hf Hf O O Hf O O Hf O O O O Hf Hf O O Hf O Hf O Hf Hf O Hf Hf O Lu O O O O O O O Lu Lu Be O Lu Lu O Be Lu O O", "tags": "1111101001001000110101010100110100111100100110101001001000011110010110111121112112111211121211222122111121221212211111122222212121221122221222221111111111111111111", "positions_angstrom": [[9.566, 4.26, 11.878], [5.981, 6.69, 11.224], [2.76, 10.334, 12.304], [1.011, 1.644, 11.723], [5.137, 2.272, 14.802], [1.683, 9.349, 6.121], [9.269, 6.625, 9.871], [3.358, 4.165, 8.717], [4.925, 0.256, 5.878], [8.492, 7.537, 10.987], [9.61, 0.079, 6.305], [5.833, 0.377, 8.345], [4.936, 2.19, 11.052], [0.012, 7.313, 8.997], [5.95, 8.423, 5.549], [5.747, 9.278, 8.615], [7.822, 2.2, 10.177], [2.293, 2.339, 14.04], [7.364, 8.308, 6.393], [6.997, 0.193, 12.098], [2.105, 6.207, 7.964], [0.574, 3.975, 12.528], [8.967, 1.576, 6.127], [9.413, 8.304, 13.888], [4.511, 8.769, 7.67], [5.224, 8.804, 10.049], [7.072, 8.589, 7.976], [4.584, 9.181, 6.076], [0.166, 9.822, 12.363], [3.745, 1.894, 9.98], [1.116, 0.447, 8.426], [5.467, 0.833, 11.911], [8.209, 4.13, 6.817], [3.106, 8.949, 5.398], [7.133, 7.007, 13.472], [0.907, 7.24, 12.409], [7.818, 0.688, 10.781], [6.787, 9.111, 12.086], [8.014, 2.541, 7.049], [8.266, 6.064, 8.718], [7.139, 7.55, 11.952], [0.682, 6.831, 7.592], [0.907, 7.991, 6.514], [7.658, 0.596, 13.489], [4.65, 7.361, 10.582], [1.533, 2.036, 8.411], [9.602, 6.676, 16.522], [8.243, 2.182, 8.621], [2.042, 5.504, 10.766], [2.145, 10.183, 7.433], [6.48, 2.259, 6.641], [1.389, 0.063, 11.535], [10.131, 0.107, 7.863], [10.202, 5.732, 6.936], [5.93, 8.505, 16.987], [7.892, 6.78, 6.224], [8.597, 5.654, 7.168], [3.987, 2.076, 7.451], [8.492, 9.428, 5.985], [9.792, 5.396, 10.767], [0.978, 2.508, 13.054], [4.053, 6.41, 9.457], [8.894, 3.034, 11.05], [5.31, 1.259, 7.082], [0.48, 10.253, 5.427], [6.291, 2.772, 10.353], [3.064, 2.584, 8.649], [1.281, 10.335, 9.925], [3.493, 7.518, 11.707], [2.675, 5.5, 9.284], [2.264, 6.502, 12.097], [5.993, 3.202, 15.817], [0.184, 5.463, 19.962], [7.259, 2.6, 19.32], [1.967, 9.313, 21.789], [0.116, 10.434, 16.012], [3.971, 9.326, 17.144], [1.937, 5.542, 17.952], [8.966, 9.313, 21.787], [0.046, 9.484, 17.888], [2.028, 6.852, 19.521], [3.717, 8.987, 23.601], [3.748, 5.462, 19.91], [5.243, 5.742, 17.727], [0.259, 0.179, 19.825], [1.963, 1.34, 21.587], [0.393, 4.129, 18.184], [0.43, 7.996, 19.326], [3.866, 2.775, 19.504], [5.466, 4.061, 21.787], [5.449, 0.183, 17.976], [8.967, 4.065, 21.79], [5.461, 6.68, 19.467], [7.017, 8.007, 19.599], [3.716, 1.294, 23.541], [0.215, 6.546, 23.552], [3.718, 10.426, 22.07], [3.112, 4.488, 15.992], [7.216, 6.545, 23.547], [1.967, 4.065, 21.786], [2.026, 10.422, 17.881], [7.189, 0.14, 19.991], [3.709, 0.263, 20.005], [7.181, 9.474, 18.272], [0.219, 3.735, 23.6], [5.314, 3.021, 17.307], [5.466, 7.841, 23.177], [0.215, 10.428, 22.072], [5.503, 1.614, 19.418], [7.215, 3.735, 23.602], [9.364, 5.625, 17.809], [0.215, 8.989, 23.6], [8.964, 1.341, 21.59], [2.072, 2.749, 17.875], [3.767, 4.206, 17.974], [0.002, 2.737, 19.491], [3.663, 7.95, 18.884], [8.872, 1.534, 19.537], [8.889, 6.742, 19.501], [8.966, 7.841, 23.178], [8.967, 6.592, 21.593], [3.718, 6.545, 23.549], [5.466, 2.59, 23.177], [5.464, 1.34, 21.591], [0.216, 1.295, 23.543], [2.111, 1.323, 19.475], [7.214, 8.986, 23.601], [10.335, 5.492, 15.519], [5.464, 6.588, 21.593], [8.83, 0.21, 17.974], [8.966, 2.59, 23.176], [1.965, 7.842, 23.181], [10.374, 3.017, 16.589], [2.731, 5.766, 13.497], [0.217, 5.18, 22.078], [5.467, 9.312, 21.785], [3.717, 5.179, 22.076], [7.217, 1.294, 23.548], [9.277, 3.735, 15.031], [7.217, 5.177, 22.075], [1.965, 6.592, 21.596], [1.966, 2.59, 23.173], [7.218, 10.428, 22.074], [3.716, 3.736, 23.601], [3.972, 0.818, 13.688], [7.245, 5.563, 19.927], [5.698, 4.693, 15.138], [3.703, 7.655, 15.955], [8.833, 8.141, 17.869], [4.278, 3.026, 12.231], [7.609, 3.077, 15.806], [3.399, 0.066, 15.627], [1.611, 1.431, 16.139], [5.796, 6.706, 15.849], [10.452, 8.314, 12.745], [0.419, 7.68, 16.567], [3.943, 4.062, 14.024], [9.517, 10.423, 14.158], [8.156, 6.833, 15.754], [8.349, 7.321, 14.297], [2.038, 6.309, 15.617], [10.257, 2.094, 14.092], [8.722, 4.503, 13.226]]}, "structure_after_r2SCAN": {"cell_angstrom": [10.5, 10.5, 29.0], "elements": "Si O O O O Si Si O O O Si O Si O O Si Si O Si Si O O O O O O O Si O O Si O O O O O O O Si O Si Si O O Si O Si O O O O Si O O O O Si O O O Si O O Si O O Si O O Si Si Si O O O O Hf O O Hf Hf O O O O O Hf O O O O O Hf O O O Hf O O O O O O Hf O O Hf Hf Hf O O O O O Hf O O Hf Hf Hf O O Hf O O Hf O O O O Hf Hf O O Hf O Hf O Hf Hf O Hf Hf O Lu O O O O O O O Lu Lu Be O Lu Lu O Be Lu O O", "tags": "1111101001001000110101010100110100111100100110101001001000011110010110111121112112111211121211222122111121221212211111122222212121221122221222221111111111111111111", "positions_angstrom": [[9.565, 4.32, 11.832], [5.962, 6.709, 11.221], [2.79, 10.383, 12.265], [1.082, 1.726, 11.641], [5.222, 2.376, 14.692], [1.683, 9.349, 6.121], [9.262, 6.653, 9.852], [3.358, 4.165, 8.717], [4.925, 0.256, 5.878], [8.472, 7.554, 10.964], [9.61, 0.079, 6.305], [5.833, 0.377, 8.345], [4.956, 2.223, 10.99], [0.012, 7.313, 8.997], [5.95, 8.423, 5.549], [5.747, 9.278, 8.615], [7.839, 2.232, 10.168], [2.324, 2.444, 13.955], [7.364, 8.308, 6.393], [7.002, 0.226, 12.067], [2.105, 6.207, 7.964], [0.573, 4.057, 12.485], [8.967, 1.576, 6.127], [9.402, 8.404, 13.811], [4.511, 8.769, 7.67], [5.217, 8.818, 10.043], [7.072, 8.589, 7.976], [4.584, 9.181, 6.076], [0.192, 9.923, 12.339], [3.758, 1.877, 9.956], [1.116, 0.447, 8.426], [5.485, 0.872, 11.845], [8.209, 4.13, 6.817], [3.106, 8.949, 5.398], [7.103, 7.096, 13.458], [0.887, 7.321, 12.338], [7.85, 0.723, 10.776], [6.773, 9.152, 12.032], [8.014, 2.541, 7.049], [8.266, 6.064, 8.718], [7.122, 7.592, 11.918], [0.682, 6.831, 7.592], [0.907, 7.991, 6.514], [7.623, 0.623, 13.477], [4.639, 7.376, 10.556], [1.533, 2.036, 8.411], [9.689, 6.82, 16.398], [8.243, 2.182, 8.621], [2.028, 5.535, 10.751], [2.145, 10.183, 7.433], [6.48, 2.259, 6.641], [1.423, 0.129, 11.503], [10.131, 0.107, 7.863], [10.202, 5.732, 6.936], [6.043, 8.643, 16.792], [7.892, 6.78, 6.224], [8.597, 5.654, 7.168], [3.987, 2.076, 7.451], [8.492, 9.428, 5.985], [9.816, 5.425, 10.713], [1.007, 2.589, 12.972], [4.064, 6.4, 9.445], [8.908, 3.068, 11.038], [5.31, 1.259, 7.082], [0.48, 10.253, 5.427], [6.312, 2.812, 10.313], [3.064, 2.584, 8.649], [1.291, 10.328, 9.914], [3.468, 7.576, 11.652], [2.675, 5.5, 9.284], [2.238, 6.569, 12.043], [6.089, 3.309, 15.692], [0.322, 5.614, 19.795], [7.372, 2.754, 19.152], [2.083, 9.476, 21.609], [0.228, 10.562, 15.878], [4.08, 9.45, 17.006], [2.053, 5.695, 17.791], [9.081, 9.476, 21.608], [0.152, 9.629, 17.74], [2.128, 7.002, 19.356], [3.833, 9.15, 23.422], [3.86, 5.614, 19.739], [5.343, 5.879, 17.556], [0.356, 0.33, 19.652], [2.078, 1.503, 21.408], [0.512, 4.27, 18.044], [0.537, 8.144, 19.174], [3.978, 2.918, 19.362], [5.582, 4.224, 21.608], [5.554, 0.313, 17.804], [9.083, 4.228, 21.611], [5.571, 6.823, 19.285], [7.114, 8.158, 19.41], [3.832, 1.457, 23.362], [0.331, 6.709, 23.372], [3.834, 10.589, 21.891], [3.197, 4.582, 15.875], [7.332, 6.708, 23.367], [2.083, 4.228, 21.606], [2.127, 10.558, 17.739], [7.299, 0.289, 19.805], [3.832, 0.402, 19.825], [7.28, 9.619, 18.084], [0.335, 3.898, 23.421], [5.42, 3.144, 17.189], [5.582, 8.003, 22.998], [0.331, 10.591, 21.892], [5.623, 1.769, 19.231], [7.331, 3.898, 23.423], [9.482, 5.752, 17.675], [0.331, 9.151, 23.421], [9.08, 1.504, 21.411], [2.171, 2.901, 17.755], [3.881, 4.351, 17.837], [0.077, 2.896, 19.34], [3.771, 8.097, 18.717], [8.97, 1.676, 19.356], [8.986, 6.888, 19.333], [9.081, 8.004, 22.998], [9.083, 6.755, 21.414], [3.833, 6.708, 23.37], [5.581, 2.752, 22.997], [5.58, 1.503, 21.411], [0.332, 1.458, 23.364], [2.238, 1.458, 19.314], [7.33, 9.149, 23.422], [10.415, 5.636, 15.381], [5.58, 6.751, 21.414], [8.929, 0.338, 17.791], [9.082, 2.752, 22.997], [2.081, 8.005, 23.001], [10.488, 3.152, 16.444], [2.734, 5.835, 13.424], [0.332, 5.343, 21.898], [5.583, 9.474, 21.605], [3.833, 5.341, 21.896], [7.333, 1.456, 23.368], [9.352, 3.868, 14.931], [7.332, 5.34, 21.896], [2.081, 6.755, 21.417], [2.082, 2.752, 22.993], [7.333, 10.59, 21.894], [3.832, 3.898, 23.421], [4.02, 0.921, 13.601], [7.356, 5.714, 19.747], [5.793, 4.792, 15.009], [3.787, 7.782, 15.811], [8.946, 8.259, 17.689], [4.288, 3.072, 12.151], [7.704, 3.16, 15.699], [3.481, 0.197, 15.518], [1.695, 1.578, 16.021], [5.866, 6.844, 15.645], [10.465, 8.414, 12.701], [0.522, 7.809, 16.43], [4.006, 4.157, 13.924], [9.535, 10.532, 14.102], [8.219, 6.899, 15.662], [8.371, 7.396, 14.222], [2.118, 6.43, 15.515], [10.267, 2.173, 13.98], [8.71, 4.626, 13.155]]}, "run_times": ["melt and quench of 2 cells with the learned potential PET-MAD, 64 runs (163 atoms): 2,660 to 5,688 s each on 4 vCPUs (AMD EPYC, Intel Xeon).", "r²SCAN relaxation, 128 runs (163 atoms): 134 to 571 s each on 16 vCPUs (AMD EPYC, Intel Xeon).", "HSE06 single point, 4 runs (163 atoms): 427 to 854 s each on 16 vCPUs (AMD EPYC, Intel Xeon)."]}